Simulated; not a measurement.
{"formula": "RuIn4", "space_group": "Im-3m", "property": "orbital make-up of the electronic states", "method": {"name": "r²SCAN, with Löwdin's projections of the states", "program": "our DFT code", "known_error": "In our tests on 61 crystals, our DFT code and VASP agreed within 0.05 eV on a centre and 1 point on a share nine times in ten, but another choice of orbitals often changes a share by 10 to 60% of itself, and typically moves a centre by 0.1 eV, or by 0.3 for an early metal's d and 0.7 for a metal's p."}, "notes": ["Our DFT code projects the states on free atoms' orbitals, made orthogonal by Löwdin's method, and our own script averages over energy, so counts and shares are approximate.", "A shell's centre is the mean energy of the middle 80% of its filled states, over all its element's atoms, and its marks are the means around their 10% and 90% points. Its count includes its share of the bonds, so a formally empty shell has one too.", "Energies are from the Fermi level, and states are counted down to −12 eV, or −17 for In 5s and In 5p. A shell may have gaps between its marks, so its centre is a mean and needn't be a level. Weight in a distant band can pull a mark far out, and the centre too.", "Densities of states are of both spins, and are converged to about 5%, except beside narrow peaks and in dips. Those at the Fermi level are averaged over about 0.1 eV, so beside a steep edge they take in its tail.", "The rest of the states lies in shells that aren't named, such as most elements' outer s, or in no orbital, as between the atoms. Most metals' empty p shells aren't projected on, so their neighbours' counts and shares take in part of that weight.", "These states are calculated without spin–orbit coupling, which would split In 5p."], "values": {"filled_shells": {"Ru 4d": {"electrons_per_atom": 7.5, "centre_eV": -2.76, "lower_mark_eV": -4.5, "upper_mark_eV": -1.2}, "In 5s": {"electrons_per_atom": 1.1, "centre_eV": -6.11, "lower_mark_eV": -8.7, "upper_mark_eV": -3.4}, "In 5p": {"electrons_per_atom": 1.9, "centre_eV": -3.54, "lower_mark_eV": -7.6, "upper_mark_eV": -0.7}}, "states_at_the_fermi_level_per_eV_per_atom": 0.58, "mean_states_per_eV_per_atom_in_ranges_from_the_fermi_level": {"−1.5 to 0 eV": 0.27, "−0.3 to 0 eV": 0.52, "0 to 0.3 eV": 0.75, "0 to 1.5 eV": 0.57}, "shares_at_the_fermi_level_percent": {"In 5p": 58, "Ru 4d": 34, "In 5s": 6, "the rest": 2}, "states_at_the_fermi_level_per_eV_per_atom_of_its_element": {"Ru 4d": 0.99, "In 5s": 0.042, "In 5p": 0.42}}, "structure": {"cell": {"a": 6.217}, "sites": [["Ru", "2a", 0, 0, 0], ["In", "8c", 0.25, 0.25, 0.25]], "relaxed_in": "r²SCAN", "starting_structure": "a calculated one from the Alexandria database"}, "ground_state": {"method": "r²SCAN", "program": "our DFT code", "energy_above_hull_meV_per_atom": 71, "magnetic_order": "none"}, "notes_on_the_results": {"notes": ["Within 1.5 eV of the Fermi level the density of states, per eV and atom and averaged over about 0.1 eV, is highest (0.86) at +0.30 eV. It stays above half of that from −0.62 to +0.93 eV. Unaveraged, it is under 0.002, as in a gap or a very light band, from about −1.68 to −1.13 eV."]}, "run_times": {"this_property": ["Our DFT code, r²SCAN single point with density of states (5 atoms, 8×8×8 k-mesh, 15×15×15 k-mesh for the density of states): 22 s on 4 vCPUs (Intel Xeon)."]}}